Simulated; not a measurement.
{"formula": "C6H5BrN2", "space_group": "P2_1/c", "property": "electric field gradients and quadrupole couplings", "method": {"name": "r²SCAN+rVV10", "program": "dft", "known_error": "In our tests on 74 crystals, 83 quadrupole couplings of various elements lay typically 10% from the measured ones, and within 25% four times in five, though small ones can be far off."}, "notes": ["The gradients are for atoms at rest. Vzz is the tensor's principal value of largest size. A coupling is the size of eQVzz/h, for the isotope's tabulated quadrupole moment Q (Stone, IAEA, INDC(NDS)-0833, 2021). A site's number counts its element's sites in the structure's order.", "Our tests had no ²H, and no ¹⁴N in a molecule. Where water or a CH₃, NH₃ or NH₄ group turns, a measured coupling is an average, and can be far smaller."], "caution": "Some of these results are doubtful; see the notes after them.", "structure": {"cell": {"a": 7.198, "b": 12.221, "c": 8.537, "beta": 118.67}, "sites": [["C", "4e", 0.0705, 0.1424, 0.4593], ["C", "4e", 0.0986, 0.6824, 0.2043], ["C", "4e", 0.1425, 0.7052, 0.7258], ["C", "4e", 0.2215, 0.6091, 0.3399], ["C", "4e", 0.3089, 0.67, 0.8842], ["C", "4e", 0.3878, 0.6496, 0.4946], ["H", "4e", 0.0477, 0.6473, 0.6213], ["H", "4e", 0.1889, 0.5223, 0.3271], ["H", "4e", 0.3538, 0.5847, 0.9124], ["H", "4e", 0.4888, 0.5987, 0.6072], ["H", "4e", 0.4548, 0.209, 0.3691], ["N", "4e", 0.2025, 0.1103, 0.5943], ["N", "4e", 0.4245, 0.7426, 0.0119], ["Br", "4e", 0.2832, 0.0864, 0.1736]], "relaxed_in": "r²SCAN+rVV10", "starting_structure": "a measured one from the Crystallography Open Database"}, "values": {"sites": {"C1": {"Vzz_1e21_V_per_m2": -3.48, "asymmetry": 0.03}, "C2": {"Vzz_1e21_V_per_m2": -2.59, "asymmetry": 0.81}, "C3": {"Vzz_1e21_V_per_m2": 3.32, "asymmetry": 0.45}, "C4": {"Vzz_1e21_V_per_m2": 3.4, "asymmetry": 0.33}, "C5": {"Vzz_1e21_V_per_m2": -3.53, "asymmetry": 0.8}, "C6": {"Vzz_1e21_V_per_m2": -3.63, "asymmetry": 0.84}, "H1": {"Vzz_1e21_V_per_m2": 2.61, "asymmetry": 0.05, "isotope": "2H", "quadrupole_coupling_size_MHz": 0.18, "highest_NQR_line_MHz": 0.138}, "H2": {"Vzz_1e21_V_per_m2": 2.84, "asymmetry": 0.07, "isotope": "2H", "quadrupole_coupling_size_MHz": 0.196, "highest_NQR_line_MHz": 0.15}, "H3": {"Vzz_1e21_V_per_m2": 2.7, "asymmetry": 0.06, "isotope": "2H", "quadrupole_coupling_size_MHz": 0.186, "highest_NQR_line_MHz": 0.143}, "H4": {"Vzz_1e21_V_per_m2": 2.7, "asymmetry": 0.07, "isotope": "2H", "quadrupole_coupling_size_MHz": 0.186, "highest_NQR_line_MHz": 0.143}, "H5": {"Vzz_1e21_V_per_m2": 2.23, "asymmetry": 0.15, "isotope": "2H", "quadrupole_coupling_size_MHz": 0.154, "highest_NQR_line_MHz": 0.121}, "N1": {"Vzz_1e21_V_per_m2": -8.31, "asymmetry": 0.07, "isotope": "14N", "quadrupole_coupling_size_MHz": 4.11, "highest_NQR_line_MHz": 3.15}, "N2": {"Vzz_1e21_V_per_m2": 1.84, "asymmetry": 0.73, "isotope": "14N", "quadrupole_coupling_size_MHz": 0.909, "highest_NQR_line_MHz": 0.848}, "Br": {"Vzz_1e21_V_per_m2": 5.93, "asymmetry": 0.21, "Vzz_axis": "towards a neighbouring H", "isotope": "79Br", "quadrupole_coupling_size_MHz": 44.3, "highest_NQR_line_MHz": 22.3}}}, "ground_state": {"method": "r²SCAN+rVV10", "program": "dft", "energy_above_hull_meV_per_atom": 300, "magnetic_order": "none"}, "notes_on_the_results": {"notes": ["By Löwdin's projections, Br's p orbital along the axis of Vzz holds 1.84 electrons, and the two across it 1.93 each on average. These counts move charge from anions to cations, so they compare only between sites with like neighbours, and to about 0.03 electron. In our tests an imbalance of under 0.2 electron followed the gradient poorly.", "Where the asymmetry is near 1, Vzz's sign and axis say little.", "The remaining notes are on the crystal's structure and ground state.", "In our tests on crystals of molecules, so narrow a gap in r²SCAN+rVV10 was typically 25 to 40% narrower than HSE06's, which may itself be too narrow."]}, "run_times": {"this_property": ["r²SCAN+rVV10 single point with electric field gradients (56 atoms, 60 k-points): 21 s on 16 vCPUs (AMD EPYC).", "r²SCAN+rVV10 single point (56 atoms, 60 k-points): 29 s on 16 vCPUs (AMD EPYC).", "Together these used 13 vCPU-minutes."]}}